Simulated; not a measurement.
{"formula": "La8RuRhPt2", "space_group": "P2/m", "property": "plasma frequency and Fermi velocity", "method": {"name": "r²SCAN", "program": "The DFT code and BoltzTraP2 26.3.1", "known_error": "In our tests on 28 metals, its plasma frequencies missed the measured ones by 13% in the median and were mostly too high, most of all in the magnets Fe and FeSn, at 1.7 and 2.6 times the measured."}, "notes": ["BoltzTraP2 interpolated the bands from 1146 irreducible k-points. The sums over the Fermi surface are at 300 K, without spin–orbit coupling. The plasma frequency is Drude's, unscreened. All electrons are taken to have one mean free path λ, which isn't calculated. Correlations that make electrons heavier are left out."], "structure": {"cell": {"a": 6.453, "b": 8.752, "c": 6.981, "beta": 92.35}, "sites": [["La", "2m", 0.3738, 0, 0.2487], ["La", "2n", 0.3766, 0.5, 0.2501], ["La", "4o", 0.1288, 0.2458, 0.7717], ["Ru", "1a", 0, 0, 0], ["Rh", "1b", 0, 0.5, 0], ["Pt", "2l", 0.5, 0.2505, 0.5]], "relaxed_in": "r²SCAN", "starting_structure": "a calculated one from the Alexandria database"}, "values": {"plasma_frequency_eV": 2.49, "rms_fermi_velocity_1e5_m_per_s": 3.17, "resistivity_times_mean_free_path_1e-16_ohm_m2": 26.8, "lowest_plasma_frequency_eV": 2.08, "highest_plasma_frequency_eV": 3.05, "resistivity_times_mean_free_path_along_best_axis_1e-16_ohm_m2": 18.2, "resistivity_times_mean_free_path_along_worst_axis_1e-16_ohm_m2": 37.4}, "ground_state": {"method": "r²SCAN", "program": "dft", "energy_above_hull_meV_per_atom": 54, "magnetic_order": "none"}, "notes_on_the_results": {"notes": ["The plasma frequency is 3.05 eV at 15° from the normal to the bc plane, 2.25 at 15° from c and 2.08 along b, with a root mean square of 2.49. On their own k-mesh, these sums have 0.78 states per eV and atom at the Fermi level.", "The resistivity times λ is 18.2 × 10⁻¹⁶ Ω m² at 19° from the normal to the bc plane, 32.7 at 19° from c and 37.4 along b, with a harmonic mean of 26.8."]}, "run_times": {"this_property": ["r²SCAN single point with band energies, 8 runs (12 atoms, 108 k-points): from 17 s (bands at 65 k-points) to 87 s (bands at 320 k-points) on 16 vCPUs, summing to 5.8 min.", "BoltzTraP2, band interpolation and Boltzmann transport, 4 runs (12 atoms): from 3 s (8 bands, 65 irreducible k-points) to 6 s (9 bands, 1,146 irreducible k-points) on 4 vCPUs (AMD EPYC), summing to 15 s.", "Together these used 95 vCPU-minutes."]}}